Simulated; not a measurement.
{"series": "dissociative adsorption, as the site's atoms change (reaction: Si₃H₈(g) → Si₂H₅* + SiH₃*; crystal: Ge; face: (001)-2×1; cover of the other sites: H; site: the two atoms of one dimer)", "what_changes": "the site's atoms", "about": "These values are gathered from the members' own records, and the series may have further members that aren't given here. A pair of members is compared in the methods that have both. The methods disagree on it if two put it in opposite orders, each by more than any stated margin, and it's otherwise too close to tell if one is within that margin. Signs are counted likewise. A percentage is null where the mean size is within the margin. Agreement between methods doesn't show that they're right.", "quantities": [{"quantity": "the barrier from the lowest earlier minimum on the surface to the saddle, in eV", "methods_and_checks": ["Plane-wave PAW DFT on slabs in the DFT code, with no zero-point terms. A learned potential proposed the structures, r²SCAN+rVV10 converged them, and any other method is a single point on those. This sort of step missed our check against measurements. Against 3 measured activation energies of hydrides' and HCl's sticking on Si(001) and Ge(001), with zero-point terms added and the lowest of our mechanisms for each, r²SCAN+rVV10 was off by 0.33 eV on average (98% of their mean size), and too low in each. On the same structures the error was 0.26 eV (77%) in HSE06-D3(BJ), 0.21 eV (62%) in rev-vdW-DF2, 0.19 eV (57%) in RPBE. An apparent activation energy of sticking is only a rough measure of the saddle's energy from the gas. RPBE has no dispersion term, so can put a state that dispersion binds, as it does a large adsorbed molecule, far too high. The methods' agreement is therefore also counted without it. A value “on a cluster” is a hybrid's on the slab, corrected to the named method on a cluster that is cut from it, and so isn't independent of that hybrid's."], "members": [{"member": "at the two atoms of one dimer (bare Ge and bare Ge)", "note": "Its own record lists a doubt.", "r²SCAN+rVV10": 0.31, "HSE06-D3(BJ)": 0.21, "rev-vdW-DF2": 0.34, "RPBE": 0.82, "ωB97M-V on a cluster": 0.26}, {"member": "at the two atoms of one dimer (bare Ge and bare Sn)", "note": "Its own record lists a doubt. Its reaction energy is for the product in which Si₂H₅ goes to the Sn atom and SiH₃ to the Ge atom, and its other values are for a path on which Si₂H₅ goes to the Ge atom and SiH₃ to the Sn atom.", "r²SCAN+rVV10": 0.37, "HSE06-D3(BJ)": 0.3, "rev-vdW-DF2": 0.41, "RPBE": 0.71, "ωB97M-V on a cluster": 0.34}], "agreement": {"margin": 0.03, "all methods but RPBE and ωB97M-V on a cluster": {"on_each_member's_sign": {"agree": 2, "disagree": 0}, "on_each_pair's_order": {"agree": 1, "disagree": 0}}, "all methods": {"on_each_member's_sign": {"agree": 2, "disagree": 0}, "on_each_pair's_order": {"agree": 0, "disagree": 1}}, "HSE06-D3(BJ) against r²SCAN+rVV10": {"on_each_member's_sign": {"agree": 2, "disagree": 0}, "on_each_pair's_order": {"agree": 1, "disagree": 0}, "mean_difference": -0.085, "mean_absolute_difference_as_percent_of_the_mean_size": 25.0, "mean_absolute_difference_in_changes_between_members_as_percent_of_their_mean_size": 50.0}, "rev-vdW-DF2 against r²SCAN+rVV10": {"on_each_member's_sign": {"agree": 2, "disagree": 0}, "on_each_pair's_order": {"agree": 1, "disagree": 0}, "mean_difference": 0.035, "mean_absolute_difference_as_percent_of_the_mean_size": 10.3, "mean_absolute_difference_in_changes_between_members_as_percent_of_their_mean_size": 16.7}, "RPBE against r²SCAN+rVV10": {"on_each_member's_sign": {"agree": 2, "disagree": 0}, "on_each_pair's_order": {"agree": 0, "disagree": 1}, "mean_difference": 0.425, "mean_absolute_difference_as_percent_of_the_mean_size": 125.0, "mean_absolute_difference_in_changes_between_members_as_percent_of_their_mean_size": 283.3}, "ωB97M-V on a cluster against r²SCAN+rVV10": {"on_each_member's_sign": {"agree": 2, "disagree": 0}, "on_each_pair's_order": {"agree": 1, "disagree": 0}, "mean_difference": -0.04, "mean_absolute_difference_as_percent_of_the_mean_size": 11.8, "mean_absolute_difference_in_changes_between_members_as_percent_of_their_mean_size": 33.3}}}, {"quantity": "the largest rise on the whole way from the reactants to the products, any desorption included, in eV", "methods_and_checks": ["Plane-wave PAW DFT on slabs in the DFT code, with no zero-point terms. A learned potential proposed the structures, r²SCAN+rVV10 converged them, and any other method is a single point on those. This sort of step missed our check against measurements. Against 3 measured activation energies of hydrides' and HCl's sticking on Si(001) and Ge(001), with zero-point terms added and the lowest of our mechanisms for each, r²SCAN+rVV10 was off by 0.33 eV on average (98% of their mean size), and too low in each. On the same structures the error was 0.26 eV (77%) in HSE06-D3(BJ), 0.21 eV (62%) in rev-vdW-DF2, 0.19 eV (57%) in RPBE. An apparent activation energy of sticking is only a rough measure of the saddle's energy from the gas. RPBE has no dispersion term, so can put a state that dispersion binds, as it does a large adsorbed molecule, far too high. The methods' agreement is therefore also counted without it. A value “on a cluster” is a hybrid's on the slab, corrected to the named method on a cluster that is cut from it, and so isn't independent of that hybrid's."], "members": [{"member": "at the two atoms of one dimer (bare Ge and bare Ge)", "note": "Its own record lists a doubt.", "r²SCAN+rVV10": 0.31, "HSE06-D3(BJ)": 0.21, "rev-vdW-DF2": 0.34, "RPBE": 0.99, "ωB97M-V on a cluster": 0.26}, {"member": "at the two atoms of one dimer (bare Ge and bare Sn)", "note": "Its own record lists a doubt. Its reaction energy is for the product in which Si₂H₅ goes to the Sn atom and SiH₃ to the Ge atom, and its other values are for a path on which Si₂H₅ goes to the Ge atom and SiH₃ to the Sn atom.", "r²SCAN+rVV10": 0.37, "HSE06-D3(BJ)": 0.3, "rev-vdW-DF2": 0.41, "RPBE": 0.94, "ωB97M-V on a cluster": 0.34}], "agreement": {"margin": 0.03, "all methods but RPBE and ωB97M-V on a cluster": {"on_each_member's_sign": {"agree": 2, "disagree": 0}, "on_each_pair's_order": {"agree": 1, "disagree": 0}}, "all methods": {"on_each_member's_sign": {"agree": 2, "disagree": 0}, "on_each_pair's_order": {"agree": 0, "disagree": 1}}, "HSE06-D3(BJ) against r²SCAN+rVV10": {"on_each_member's_sign": {"agree": 2, "disagree": 0}, "on_each_pair's_order": {"agree": 1, "disagree": 0}, "mean_difference": -0.085, "mean_absolute_difference_as_percent_of_the_mean_size": 25.0, "mean_absolute_difference_in_changes_between_members_as_percent_of_their_mean_size": 50.0}, "rev-vdW-DF2 against r²SCAN+rVV10": {"on_each_member's_sign": {"agree": 2, "disagree": 0}, "on_each_pair's_order": {"agree": 1, "disagree": 0}, "mean_difference": 0.035, "mean_absolute_difference_as_percent_of_the_mean_size": 10.3, "mean_absolute_difference_in_changes_between_members_as_percent_of_their_mean_size": 16.7}, "RPBE against r²SCAN+rVV10": {"on_each_member's_sign": {"agree": 2, "disagree": 0}, "on_each_pair's_order": {"agree": 0, "disagree": 1}, "mean_difference": 0.625, "mean_absolute_difference_as_percent_of_the_mean_size": 183.8, "mean_absolute_difference_in_changes_between_members_as_percent_of_their_mean_size": 183.3}, "ωB97M-V on a cluster against r²SCAN+rVV10": {"on_each_member's_sign": {"agree": 2, "disagree": 0}, "on_each_pair's_order": {"agree": 1, "disagree": 0}, "mean_difference": -0.04, "mean_absolute_difference_as_percent_of_the_mean_size": 11.8, "mean_absolute_difference_in_changes_between_members_as_percent_of_their_mean_size": 33.3}}}, {"quantity": "the saddle's energy from the gas, in eV", "methods_and_checks": ["Plane-wave PAW DFT on slabs in the DFT code, with no zero-point terms. A learned potential proposed the structures, r²SCAN+rVV10 converged them, and any other method is a single point on those. This sort of step missed our check against measurements. Against 3 measured activation energies of hydrides' and HCl's sticking on Si(001) and Ge(001), with zero-point terms added and the lowest of our mechanisms for each, r²SCAN+rVV10 was off by 0.33 eV on average (98% of their mean size), and too low in each. On the same structures the error was 0.26 eV (77%) in HSE06-D3(BJ), 0.21 eV (62%) in rev-vdW-DF2, 0.19 eV (57%) in RPBE. An apparent activation energy of sticking is only a rough measure of the saddle's energy from the gas. RPBE has no dispersion term, so can put a state that dispersion binds, as it does a large adsorbed molecule, far too high. The methods' agreement is therefore also counted without it. A value “on a cluster” is a hybrid's on the slab, corrected to the named method on a cluster that is cut from it, and so isn't independent of that hybrid's."], "members": [{"member": "at the two atoms of one dimer (bare Ge and bare Ge)", "note": "Its own record lists a doubt.", "r²SCAN+rVV10": -0.21, "HSE06-D3(BJ)": -0.51, "rev-vdW-DF2": -0.14, "RPBE": 0.99, "ωB97M-V on a cluster": -0.4}, {"member": "at the two atoms of one dimer (bare Ge and bare Sn)", "note": "Its own record lists a doubt. Its reaction energy is for the product in which Si₂H₅ goes to the Sn atom and SiH₃ to the Ge atom, and its other values are for a path on which Si₂H₅ goes to the Ge atom and SiH₃ to the Sn atom.", "r²SCAN+rVV10": -0.22, "HSE06-D3(BJ)": -0.5, "rev-vdW-DF2": -0.13, "RPBE": 0.94, "ωB97M-V on a cluster": -0.38}], "agreement": {"margin": 0.03, "all methods but RPBE and ωB97M-V on a cluster": {"on_each_member's_sign": {"agree": 2, "disagree": 0}, "on_each_pair's_order": {"agree": 0, "disagree": 0, "too_close_to_tell": 1}}, "all methods": {"on_each_member's_sign": {"agree": 0, "disagree": 2}, "on_each_pair's_order": {"agree": 0, "disagree": 0, "too_close_to_tell": 1}}, "HSE06-D3(BJ) against r²SCAN+rVV10": {"on_each_member's_sign": {"agree": 2, "disagree": 0}, "on_each_pair's_order": {"agree": 0, "disagree": 0, "too_close_to_tell": 1}, "mean_difference": -0.29, "mean_absolute_difference_as_percent_of_the_mean_size": 134.9, "mean_absolute_difference_in_changes_between_members_as_percent_of_their_mean_size": null}, "rev-vdW-DF2 against r²SCAN+rVV10": {"on_each_member's_sign": {"agree": 2, "disagree": 0}, "on_each_pair's_order": {"agree": 0, "disagree": 0, "too_close_to_tell": 1}, "mean_difference": 0.08, "mean_absolute_difference_as_percent_of_the_mean_size": 37.2, "mean_absolute_difference_in_changes_between_members_as_percent_of_their_mean_size": null}, "RPBE against r²SCAN+rVV10": {"on_each_member's_sign": {"agree": 0, "disagree": 2}, "on_each_pair's_order": {"agree": 0, "disagree": 0, "too_close_to_tell": 1}, "mean_difference": 1.18, "mean_absolute_difference_as_percent_of_the_mean_size": 548.8, "mean_absolute_difference_in_changes_between_members_as_percent_of_their_mean_size": null}, "ωB97M-V on a cluster against r²SCAN+rVV10": {"on_each_member's_sign": {"agree": 2, "disagree": 0}, "on_each_pair's_order": {"agree": 0, "disagree": 0, "too_close_to_tell": 1}, "mean_difference": -0.175, "mean_absolute_difference_as_percent_of_the_mean_size": 81.4, "mean_absolute_difference_in_changes_between_members_as_percent_of_their_mean_size": null}}}, {"quantity": "the adsorption energy, in eV", "methods_and_checks": ["Plane-wave PAW DFT on slabs in the DFT code, with no zero-point terms. A learned potential proposed the structures, r²SCAN+rVV10 converged them, and any other method is a single point on those. This sort of step missed our check against measurements. Against 3 measured activation energies of hydrides' and HCl's sticking on Si(001) and Ge(001), with zero-point terms added and the lowest of our mechanisms for each, r²SCAN+rVV10 was off by 0.33 eV on average (98% of their mean size), and too low in each. On the same structures the error was 0.26 eV (77%) in HSE06-D3(BJ), 0.21 eV (62%) in rev-vdW-DF2, 0.19 eV (57%) in RPBE. An apparent activation energy of sticking is only a rough measure of the saddle's energy from the gas. RPBE has no dispersion term, so can put a state that dispersion binds, as it does a large adsorbed molecule, far too high. The methods' agreement is therefore also counted without it. A value “on a cluster” is a hybrid's on the slab, corrected to the named method on a cluster that is cut from it, and so isn't independent of that hybrid's."], "members": [{"member": "at the two atoms of one dimer (bare Ge and bare Ge)", "note": "Its own record lists a doubt.", "r²SCAN+rVV10": -0.52, "HSE06-D3(BJ)": -0.72, "rev-vdW-DF2": -0.47, "RPBE": 0.17, "ωB97M-V on a cluster": -0.66}, {"member": "at the two atoms of one dimer (bare Ge and bare Sn)", "note": "Its own record lists a doubt. Its reaction energy is for the product in which Si₂H₅ goes to the Sn atom and SiH₃ to the Ge atom, and its other values are for a path on which Si₂H₅ goes to the Ge atom and SiH₃ to the Sn atom.", "r²SCAN+rVV10": -0.59, "HSE06-D3(BJ)": -0.8, "rev-vdW-DF2": -0.53, "RPBE": 0.23, "ωB97M-V on a cluster": -0.72}], "agreement": {"margin": 0.03, "all methods but RPBE and ωB97M-V on a cluster": {"on_each_member's_sign": {"agree": 2, "disagree": 0}, "on_each_pair's_order": {"agree": 1, "disagree": 0}}, "all methods": {"on_each_member's_sign": {"agree": 0, "disagree": 2}, "on_each_pair's_order": {"agree": 0, "disagree": 1}}, "HSE06-D3(BJ) against r²SCAN+rVV10": {"on_each_member's_sign": {"agree": 2, "disagree": 0}, "on_each_pair's_order": {"agree": 1, "disagree": 0}, "mean_difference": -0.205, "mean_absolute_difference_as_percent_of_the_mean_size": 36.9, "mean_absolute_difference_in_changes_between_members_as_percent_of_their_mean_size": 14.3}, "rev-vdW-DF2 against r²SCAN+rVV10": {"on_each_member's_sign": {"agree": 2, "disagree": 0}, "on_each_pair's_order": {"agree": 1, "disagree": 0}, "mean_difference": 0.055, "mean_absolute_difference_as_percent_of_the_mean_size": 9.9, "mean_absolute_difference_in_changes_between_members_as_percent_of_their_mean_size": 14.3}, "RPBE against r²SCAN+rVV10": {"on_each_member's_sign": {"agree": 0, "disagree": 2}, "on_each_pair's_order": {"agree": 0, "disagree": 1}, "mean_difference": 0.755, "mean_absolute_difference_as_percent_of_the_mean_size": 136.0, "mean_absolute_difference_in_changes_between_members_as_percent_of_their_mean_size": 185.7}, "ωB97M-V on a cluster against r²SCAN+rVV10": {"on_each_member's_sign": {"agree": 2, "disagree": 0}, "on_each_pair's_order": {"agree": 1, "disagree": 0}, "mean_difference": -0.135, "mean_absolute_difference_as_percent_of_the_mean_size": 24.3, "mean_absolute_difference_in_changes_between_members_as_percent_of_their_mean_size": 14.3}}}, {"quantity": "the reaction energy, in eV", "methods_and_checks": ["Plane-wave PAW DFT on slabs in the DFT code, with no zero-point terms. A learned potential proposed the structures, r²SCAN+rVV10 converged them, and any other method is a single point on those. This sort of step missed our check against measurements. Against 3 measured activation energies of hydrides' and HCl's sticking on Si(001) and Ge(001), with zero-point terms added and the lowest of our mechanisms for each, r²SCAN+rVV10 was off by 0.33 eV on average (98% of their mean size), and too low in each. On the same structures the error was 0.26 eV (77%) in HSE06-D3(BJ), 0.21 eV (62%) in rev-vdW-DF2, 0.19 eV (57%) in RPBE. An apparent activation energy of sticking is only a rough measure of the saddle's energy from the gas. RPBE has no dispersion term, so can put a state that dispersion binds, as it does a large adsorbed molecule, far too high. The methods' agreement is therefore also counted without it. A value “on a cluster” is a hybrid's on the slab, corrected to the named method on a cluster that is cut from it, and so isn't independent of that hybrid's."], "members": [{"member": "at the two atoms of one dimer (bare Ge and bare Ge)", "note": "Its own record lists a doubt.", "r²SCAN+rVV10": -2.23, "HSE06-D3(BJ)": -2.5, "rev-vdW-DF2": -1.87, "RPBE": -1.04}, {"member": "at the two atoms of one dimer (bare Ge and bare Sn)", "note": "Its own record lists a doubt. Its reaction energy is for the product in which Si₂H₅ goes to the Sn atom and SiH₃ to the Ge atom, and its other values are for a path on which Si₂H₅ goes to the Ge atom and SiH₃ to the Sn atom.", "r²SCAN+rVV10": -1.94, "HSE06-D3(BJ)": -2.21, "rev-vdW-DF2": -1.56, "RPBE": -0.78}], "agreement": {"margin": 0.03, "all methods but RPBE": {"on_each_member's_sign": {"agree": 2, "disagree": 0}, "on_each_pair's_order": {"agree": 1, "disagree": 0}}, "all methods": {"on_each_member's_sign": {"agree": 2, "disagree": 0}, "on_each_pair's_order": {"agree": 1, "disagree": 0}}, "HSE06-D3(BJ) against r²SCAN+rVV10": {"on_each_member's_sign": {"agree": 2, "disagree": 0}, "on_each_pair's_order": {"agree": 1, "disagree": 0}, "mean_difference": -0.27, "mean_absolute_difference_as_percent_of_the_mean_size": 12.9, "mean_absolute_difference_in_changes_between_members_as_percent_of_their_mean_size": 0.0}, "rev-vdW-DF2 against r²SCAN+rVV10": {"on_each_member's_sign": {"agree": 2, "disagree": 0}, "on_each_pair's_order": {"agree": 1, "disagree": 0}, "mean_difference": 0.37, "mean_absolute_difference_as_percent_of_the_mean_size": 17.7, "mean_absolute_difference_in_changes_between_members_as_percent_of_their_mean_size": 6.9}, "RPBE against r²SCAN+rVV10": {"on_each_member's_sign": {"agree": 2, "disagree": 0}, "on_each_pair's_order": {"agree": 1, "disagree": 0}, "mean_difference": 1.17, "mean_absolute_difference_as_percent_of_the_mean_size": 56.4, "mean_absolute_difference_in_changes_between_members_as_percent_of_their_mean_size": 10.3}}}]}